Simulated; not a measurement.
{"formula": "Nb6Mo5Pt", "space_group": "Immm", "property": "Bader charges", "method": {"name": "r²SCAN, with Bader's analysis of the density", "program": "our DFT code", "known_error": "In our tests on over 100 crystals, our DFT code's and VASP's mean charges of an element differed by 0.01 e in the median, and by about 0.3 e at most, in perchlorates, where our DFT code's match a calculation with all the electrons."}, "notes": ["Sites are numbered by element in the order of the structure's list, and are given only where an element's atoms differ by 0.05 e or more.", "A Bader charge is not an oxidation state: in a salt it's usually smaller, and in an alloy it also counts how the atoms share the space.", "Our own script averages the atoms' charges, and gives any maximum of the density on a bond between two like atoms of a non-metal or metalloid to those atoms.", "Electrons between the atoms, as in an electride, count as an atom's unless the density has a maximum there.", "The values leave out spin–orbit coupling."], "values": {"mean_charges_e": {"Nb": 0.74, "Mo": -0.53, "Pt": -1.78}, "charges_of_unlike_sites_e": {"Nb1": 0.8, "Nb2": 0.71, "Mo1": -0.52, "Mo2": -0.57, "Mo3": -0.5}, "mean_basin_volumes_Å3": {"Nb": 14.6, "Mo": 18.0, "Pt": 22.1}}, "structure": {"cell": {"a": 4.554, "b": 6.429, "c": 13.652}, "sites": [["Nb", "4g", 0, 0.2417, 0], ["Nb", "8l", 0, 0.2536, 0.3308], ["Mo", "2b", 0, 0.5, 0.5], ["Mo", "4i", 0, 0, 0.1673], ["Mo", "4j", 0.5, 0, 0.3373], ["Pt", "2c", 0.5, 0.5, 0]], "relaxed_in": "r²SCAN", "starting_structure": "a calculated one from the Alexandria database"}, "ground_state": {"method": "r²SCAN", "program": "our DFT code", "energy_above_hull_meV_per_atom": 4, "magnetic_order": "none"}, "run_times": {"this_property": ["Our DFT code, r²SCAN single point with Bader charges (12 atoms, 480 k-points): 15 s on 16 vCPUs (AMD EPYC)."]}}